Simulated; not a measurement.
{"formula": "TlSrUCl6", "space_group": "P-31c", "property": "Bader charges", "method": {"name": "r²SCAN+U (U = 1 eV on uranium), with Bader's analysis of the density", "program": "our DFT code", "known_error": "In our tests on over 100 crystals, our DFT code's and VASP's mean charges of an element differed by 0.01 e in the median, and by about 0.3 e at most, in perchlorates, where our DFT code's match a calculation with all the electrons."}, "notes": ["A Bader charge is not an oxidation state: in a salt it's usually smaller, and in an alloy it also counts how the atoms share the space.", "Our own script averages the atoms' charges, and gives any maximum of the density on a bond between two like atoms of a non-metal or metalloid to those atoms.", "The values leave out spin–orbit coupling.", "The remaining notes are on the crystal's structure and ground state.", "The ground state's moments on uranium are the spins alone, without the orbital moments that spin–orbit coupling brings. The real moments on uranium, and their order, may be quite different, or they may vanish.", "In our tests on UO₂, CeO₂ and CeF₃, the gap in r²SCAN+U was about 1 to 3 eV too narrow (against the measured gaps in Chen and Kaltsoyannis, J. Phys. Chem. C 126, 11426, 2022; Lukens et al., Chemical Science, 2023; and Itoh et al., Journal of Luminescence, 2009).", "With spin–orbit coupling a gap in r²SCAN+U is usually too narrow, so it needn't be nearer the real one than the gap without.", "r²SCAN+U can choose the wrong magnetic order, or give one to a crystal that really has none."], "caution": "The crystal's structure or ground state is in some doubt; see the notes after the results.", "structure": {"cell": {"a": 7.501, "c": 13.031}, "sites": [["Tl", "2b", 0, 0, 0], ["Sr", "2c", "1/3", "2/3", 0.25], ["U", "2d", "2/3", "1/3", 0.25], ["Cl", "12i", 0.0122, 0.3715, 0.6323]], "relaxed_in": "r²SCAN+U (U = 1 eV on uranium)", "starting_structure": "a calculated one from the Alexandria database"}, "values": {"mean_charges_e": {"Tl": 0.8, "Sr": 1.64, "U": 2.14, "Cl": -0.76}, "mean_basin_volumes_Å3": {"Tl": 34.7, "Sr": 19.2, "U": 22.0, "Cl": 37.8}}, "ground_state": {"method": "r²SCAN+U", "program": "our DFT code", "energy_above_hull_meV_per_atom": 63, "magnetic_order": "ferromagnetic", "kind_of_order_is_decided_in_this_method": false}, "notes_on_the_results": {"notes": ["The basins leave out 5% of the cell, where the density is under 0.001 electrons per bohr³.", "The remaining notes are on the crystal's structure and ground state.", "The magnetic order is undecided, since the lowest states are too close to rank with confidence. The spins lie 7.5 Å or more apart and hardly couple, so they would be paramagnetic at all but the lowest temperatures.", "The gap depends on the order: in r²SCAN+U and on the same k-points, another state, with opposed spins and no net moment, has a gap that is 0.07 eV wider."]}, "run_times": {"this_property": ["Our DFT code, r²SCAN+U single point with Bader charges (18 atoms, 75 k-points, spin-polarised): 51 s on 16 vCPUs (Intel Xeon)."]}}